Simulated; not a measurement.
{"formula": "Nb3AsTe3", "space_group": "P6_3/m", "property": "Bader charges", "method": {"name": "r²SCAN, with Bader's analysis of the density", "program": "our DFT code", "known_error": "In our tests on over 100 crystals, our DFT code's and VASP's mean charges of an element differed by 0.01 e in the median, and by about 0.3 e at most, in perchlorates, where our DFT code's match a calculation with all the electrons."}, "notes": ["A Bader charge is not an oxidation state: in a salt it's usually smaller, and in an alloy it also counts how the atoms share the space.", "Our own script averages the atoms' charges, and gives any maximum of the density on a bond between two like atoms of a non-metal or metalloid to those atoms.", "Electrons between the atoms, as in an electride, count as an atom's unless the density has a maximum there.", "The values leave out spin–orbit coupling."], "structure": {"cell": {"a": 10.495, "c": 3.581}, "sites": [["Nb", "6h", 0.5043, 0.1256, 0.25], ["As", "2c", "1/3", "2/3", 0.25], ["Te", "6h", 0.3305, 0.2788, 0.25]], "relaxed_in": "r²SCAN", "starting_structure": "a calculated one from the Materials Project"}, "values": {"mean_charges_e": {"Nb": 1.08, "As": -1.22, "Te": -0.68}, "mean_basin_volumes_Å3": {"Nb": 15.5, "As": 22.1, "Te": 32.4}}, "ground_state": {"method": "r²SCAN", "program": "our DFT code", "energy_above_hull_meV_per_atom": 0, "magnetic_order": "none"}, "notes_on_the_results": {"notes": ["The basins leave out 3% of the cell, where the density is under 0.001 electrons per bohr³."]}, "run_times": {"this_property": ["Our DFT code, r²SCAN single point with Bader charges (14 atoms, 350 k-points): 15 s on 16 vCPUs (AMD EPYC)."]}}